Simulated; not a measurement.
{"formula": "ZnO", "space_group": "P6_3mc", "property": "point defect", "of": {"defect": "Cu on Zn's site", "site": ["Zn", "2b", "1/3", "2/3", 0.8333]}, "method": {"name": "HSE06 supercell at one k-point, with the atoms held where r²SCAN left them after a search in PBEsol, and corrected for its size", "program": "VASP 6.6.1, with our DFT code for the band gap and the permittivities, and pydefect 0.10.1 for the correction", "known_error": "Twelve levels of V to Ni in five semiconductors, none an oxide or halide, lay 0.2 eV too near the valence band on average and up to 0.75."}, "notes": ["Where Cu has a partly filled d or f shell, its levels are less sure, since its structures and spins come from semilocal functionals, and a hybrid too can misplace such a shell.", "Each charge's spin was chosen at a k-point that splits degenerate levels, and in PBEsol unless another came close there, so a higher one may be the true one. Only the nearest neighbours are listed, so longer bonds may be left out.", "The remaining notes are on the crystal's structure and ground state.", "A crystal with this formula and space group has been made, but this one began from another, predicted structure, and needn't have the same arrangement of atoms.", "The gap of an oxide of Zn, Cd, In or tetravalent Sn in r²SCAN is often half the real one."], "caution": "Some of these results are doubtful; see the notes after them.", "values": {"host_band_gap_eV": 2.44, "stable_charges": [1, 0], "transition_levels": [{"charges": "+1/0", "above_valence_band_eV": 0.09, "below_conduction_band_eV": 2.35}]}, "structure": {"cell": {"a": 3.224, "c": 15.732}, "sites": [["Zn", "2a", 0, 0, 0], ["Zn", "2b", "1/3", "2/3", 0.1665], ["Zn", "2b", "1/3", "2/3", 0.8333], ["O", "2a", 0, 0, 0.1252], ["O", "2b", "1/3", "2/3", 0.292], ["O", "2b", "1/3", "2/3", 0.9588]], "relaxed_in": "r²SCAN", "starting_structure": "a calculated one from the Open Quantum Materials Database"}, "ground_state": {"method": "r²SCAN", "program": "our DFT code", "energy_above_hull_meV_per_atom": 6, "magnetic_order": "none"}, "notes_on_the_results": {"notes": ["Charges from +3 to −3 were calculated, in a supercell of 108 atoms whose images lie 9.7 Å apart. There, at one mean-value k-point, away from Γ, VASP relaxed 24 defect structures with PBEsol, and then, with r²SCAN, the best at each charge that the defect held. A relaxation stops, often at its first step in the second functional, once it is predicted to gain under 4 meV more in the first or 8 meV in the second, and that gain is counted. One that runs out of steps may have up to 50 meV left. The size correction (after Kumagai and Oba) uses a static permittivity of 9.1 to 9.4 by axis. Of three sites it is on the one that is lowest at a charge of −1, by 0.03 and 0.03 eV in PBEsol. Its other charges were started only there, and on another site its levels may differ.", "VASP then ran HSE06 on three of the defect's structures and on the perfect cell, with the atoms held. Those are the states that were stable in r²SCAN or might become so, with any other spin that lay lowest in PBEsol but that neither of the two could hold, and the hybrid hasn't tested any other charge. The valence-band top is the perfect cell's highest level, moved by r²SCAN's step from its k-point to the true top, and the gap of 2.4 eV is HSE06's by our DFT code.", "As the Fermi level rises through the gap, the defect's charge goes from +1 to 0. (+1/0) lies 0.09 eV above the valence-band top and 2.35 eV below the conduction-band bottom. No negative state was found to be stable in the gap (though the crossing (0/−1) lies only 0.41 eV inside the conduction band).", "Counting from the valence-band top, the study from r²SCAN's energies, in the same gap, has (+1/0) at 0.94 eV.", "At a charge of 0, with one unpaired electron and 79% of the atoms' spin on one Cu, it has 4 O at 1.94 to 2.03 Å, where Zn had 4 O at 1.97 Å. At a charge of +1, with two unpaired electrons and 47% of the atoms' spin on one Cu, it has 4 O at 1.93 Å, where Zn had 4 O at 1.97 Å.", "At a charge of +1, HSE06 leaves a force of 0.7 eV/Å, net of any in the perfect cell, on an atom, so that state might gain up to some tenths of an eV by relaxing.", "The level (+1/0) lies so near the valence-band top that the charge +1 may not be stable. HSE06 often makes so wide a gap too narrow, by a few tenths of an eV or, in the widest, by over 2 eV, so levels may lie further from one edge or both than is given, and one just inside the true gap may be missed.", "The remaining notes are on the crystal's structure and ground state.", "The crystal lies 6 meV per atom above another structure of this formula, a measured one (COD 2300450) in space group P6_3mc too but with its atoms arranged differently."]}, "run_times": {"this_property": ["Our DFT code, r²SCAN single point (12 atoms, 98 k-points): 8 s on 4 vCPUs (AMD EPYC).", "Our DFT code, HSE06 single point (12 atoms, 162 k-points): 40 s on 16 vCPUs (AMD EPYC).", "Our DFT code, r²SCAN single point with band energies (12 atoms, 162 k-points, bands at 4 k-points): 9 s on 4 vCPUs (AMD EPYC).", "Our DFT code, r²SCAN DFPT Γ-point phonons, permittivity and Born charges with their ground state (12 atoms, 200 k-points, 675-point k-mesh for the density and further k-points of its own for the field's response): 90 s on 16 vCPUs (AMD EPYC).", "pydefect, finite-size charge corrections, 27 runs: 2 to 4 s each on 4 vCPUs, summing to 86 s.", "Its runs, timed or not, include those on the perfect crystal, and the semilocal search for the defect's structures."]}}